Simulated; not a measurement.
{"series": "Ions by the loss of Me from SiMe₄₋ₙ(OH)ₙ, in the gas", "what_changes": "the number of Me ligands that OH replaces, n", "about": "These values are gathered from the members' own records, and the series may have further members that aren't given here. A pair of members is compared in the methods that have both. The methods disagree on it if two put it in opposite orders, each by more than any stated margin, and it's otherwise too close to tell if one is within that margin. Signs are counted likewise. A percentage is null where the mean size is within the margin. Agreement between methods doesn't show that they're right.", "quantities": [{"quantity": "the threshold at 0 K of dissociative attachment, with the electron on what is lost, in eV", "methods_and_checks": ["A threshold is the least energy that an electron has to bring for the parts at rest, with no barrier or resonance calculated, and a negative one means that the step gives out energy. Single points in PySCF, in a triple-zeta basis with diffuse functions (quadruple zeta for CCSD(T)), on ωB97X-D3(BJ) structures, with a shared spin–orbit shift and, unless the value is vertical, zero-point energy. A member may never have been made. Each ion has the lowest form that any start reached. Other isomers weren't searched for, and may lie lower. Thresholds of attachment aren't checked against measurements."], "members": [{"member": "e⁻ + SiMe4 → SiMe3 + CH3⁻", "ωB97M-V": 3.97, "PBE0-D3(BJ)": 3.86, "r²SCAN-D4": 3.75, "B2GP-PLYP-D3(BJ)": 3.9, "CCSD(T)": 3.88}, {"member": "e⁻ + SiMe3(OH) → SiMe2(OH) + CH3⁻", "ωB97M-V": 4.0, "PBE0-D3(BJ)": 3.89, "r²SCAN-D4": 3.78, "B2GP-PLYP-D3(BJ)": 3.93, "CCSD(T)": 3.93}, {"member": "e⁻ + SiMe2(OH)2 → SiMe(OH)2 + CH3⁻", "ωB97M-V": 4.07, "PBE0-D3(BJ)": 3.97, "r²SCAN-D4": 3.85, "B2GP-PLYP-D3(BJ)": 4.01, "CCSD(T)": 4.01}, {"member": "e⁻ + SiMe(OH)3 → Si(OH)3 + CH3⁻", "ωB97M-V": 4.16, "PBE0-D3(BJ)": 4.06, "r²SCAN-D4": 3.93, "B2GP-PLYP-D3(BJ)": 4.1, "CCSD(T)": 4.1}], "agreement": {"margin": 0.05, "all methods": {"on_each_member's_sign": {"agree": 4, "disagree": 0}, "on_each_pair's_order": {"agree": 5, "disagree": 0, "too_close_to_tell": 1}}, "PBE0-D3(BJ) against ωB97M-V": {"on_each_member's_sign": {"agree": 4, "disagree": 0}, "on_each_pair's_order": {"agree": 5, "disagree": 0, "too_close_to_tell": 1}, "mean_difference": -0.105, "mean_absolute_difference_as_percent_of_the_mean_size": 2.6, "mean_absolute_difference_in_changes_between_members_as_percent_of_their_mean_size": 6.3}, "r²SCAN-D4 against ωB97M-V": {"on_each_member's_sign": {"agree": 4, "disagree": 0}, "on_each_pair's_order": {"agree": 5, "disagree": 0, "too_close_to_tell": 1}, "mean_difference": -0.223, "mean_absolute_difference_as_percent_of_the_mean_size": 5.5, "mean_absolute_difference_in_changes_between_members_as_percent_of_their_mean_size": 4.7}, "B2GP-PLYP-D3(BJ) against ωB97M-V": {"on_each_member's_sign": {"agree": 4, "disagree": 0}, "on_each_pair's_order": {"agree": 5, "disagree": 0, "too_close_to_tell": 1}, "mean_difference": -0.065, "mean_absolute_difference_as_percent_of_the_mean_size": 1.6, "mean_absolute_difference_in_changes_between_members_as_percent_of_their_mean_size": 6.2}, "CCSD(T) against ωB97M-V": {"on_each_member's_sign": {"agree": 4, "disagree": 0}, "on_each_pair's_order": {"agree": 5, "disagree": 0, "too_close_to_tell": 1}, "mean_difference": -0.07, "mean_absolute_difference_as_percent_of_the_mean_size": 1.7, "mean_absolute_difference_in_changes_between_members_as_percent_of_their_mean_size": 15.6}}}, {"quantity": "the threshold at 0 K of dissociative ionisation, in eV", "methods_and_checks": ["A threshold is the least energy that an electron has to bring for the parts at rest, with no barrier or resonance calculated, and a negative one means that the step gives out energy. Single points in PySCF, in a triple-zeta basis with diffuse functions (quadruple zeta for CCSD(T)), on ωB97X-D3(BJ) structures, with a shared spin–orbit shift and, unless the value is vertical, zero-point energy. A member may never have been made. Each ion has the lowest form that any start reached. Other isomers weren't searched for, and may lie lower. The check that follows covers only the members that are marked as within it. On 16 measured thresholds of dissociative ionisation (of halomethanes, three hydrides and three carbonyls), ωB97M-V is off by a mean of 0.25 eV (2.1%), which passes the limit of 3% that was set beforehand, as do its trends."], "members": [{"member": "e⁻ + SiMe4 → SiMe3⁺ + CH3 + 2 e⁻", "ωB97M-V": 10.07, "PBE0-D3(BJ)": 10.03, "r²SCAN-D4": 9.92, "B2GP-PLYP-D3(BJ)": 10.01, "CCSD(T)": 10.19}, {"member": "e⁻ + SiMe3(OH) → SiMe2(OH)⁺ + CH3 + 2 e⁻", "ωB97M-V": 10.07, "PBE0-D3(BJ)": 10.04, "r²SCAN-D4": 9.92, "B2GP-PLYP-D3(BJ)": 10.0, "CCSD(T)": 10.17}, {"member": "e⁻ + SiMe2(OH)2 → SiMe(OH)2⁺ + CH3 + 2 e⁻", "ωB97M-V": 10.31, "PBE0-D3(BJ)": 10.29, "r²SCAN-D4": 10.16, "B2GP-PLYP-D3(BJ)": 10.24, "CCSD(T)": 10.39}, {"member": "e⁻ + SiMe(OH)3 → Si(OH)3⁺ + CH3 + 2 e⁻", "ωB97M-V": 10.81, "PBE0-D3(BJ)": 10.8, "r²SCAN-D4": 10.65, "B2GP-PLYP-D3(BJ)": 10.73, "CCSD(T)": 10.85}], "agreement": {"margin": 0.05, "all methods": {"on_each_member's_sign": {"agree": 4, "disagree": 0}, "on_each_pair's_order": {"agree": 5, "disagree": 0, "too_close_to_tell": 1}}, "PBE0-D3(BJ) against ωB97M-V": {"on_each_member's_sign": {"agree": 4, "disagree": 0}, "on_each_pair's_order": {"agree": 5, "disagree": 0, "too_close_to_tell": 1}, "mean_difference": -0.025, "mean_absolute_difference_as_percent_of_the_mean_size": 0.2, "mean_absolute_difference_in_changes_between_members_as_percent_of_their_mean_size": 4.1}, "r²SCAN-D4 against ωB97M-V": {"on_each_member's_sign": {"agree": 4, "disagree": 0}, "on_each_pair's_order": {"agree": 5, "disagree": 0, "too_close_to_tell": 1}, "mean_difference": -0.153, "mean_absolute_difference_as_percent_of_the_mean_size": 1.5, "mean_absolute_difference_in_changes_between_members_as_percent_of_their_mean_size": 1.2}, "B2GP-PLYP-D3(BJ) against ωB97M-V": {"on_each_member's_sign": {"agree": 4, "disagree": 0}, "on_each_pair's_order": {"agree": 5, "disagree": 0, "too_close_to_tell": 1}, "mean_difference": -0.07, "mean_absolute_difference_as_percent_of_the_mean_size": 0.7, "mean_absolute_difference_in_changes_between_members_as_percent_of_their_mean_size": 2.4}, "CCSD(T) against ωB97M-V": {"on_each_member's_sign": {"agree": 4, "disagree": 0}, "on_each_pair's_order": {"agree": 5, "disagree": 0, "too_close_to_tell": 1}, "mean_difference": 0.085, "mean_absolute_difference_as_percent_of_the_mean_size": 0.8, "mean_absolute_difference_in_changes_between_members_as_percent_of_their_mean_size": 10.6}}}, {"quantity": "the threshold at 0 K of dissociative attachment, with the electron on what remains, in eV", "methods_and_checks": ["A threshold is the least energy that an electron has to bring for the parts at rest, with no barrier or resonance calculated, and a negative one means that the step gives out energy. Single points in PySCF, in a triple-zeta basis with diffuse functions (quadruple zeta for CCSD(T)), on ωB97X-D3(BJ) structures, with a shared spin–orbit shift and, unless the value is vertical, zero-point energy. A member may never have been made. Each ion has the lowest form that any start reached. Other isomers weren't searched for, and may lie lower. Thresholds of attachment aren't checked against measurements."], "members": [{"member": "e⁻ + SiMe4 → SiMe3⁻ + CH3", "ωB97M-V": 3.1, "PBE0-D3(BJ)": 3.07, "r²SCAN-D4": 2.94, "B2GP-PLYP-D3(BJ)": 3.08, "CCSD(T)": 3.02}, {"member": "e⁻ + SiMe3(OH) → SiMe2(OH)⁻ + CH3", "ωB97M-V": 3.05, "PBE0-D3(BJ)": 3.04, "r²SCAN-D4": 2.92, "B2GP-PLYP-D3(BJ)": 3.04, "CCSD(T)": 3.0}, {"member": "e⁻ + SiMe2(OH)2 → SiMe(OH)2⁻ + CH3", "ωB97M-V": 2.99, "PBE0-D3(BJ)": 2.98, "r²SCAN-D4": 2.87, "B2GP-PLYP-D3(BJ)": 2.99, "CCSD(T)": 2.96}, {"member": "e⁻ + SiMe(OH)3 → Si(OH)3⁻ + CH3", "ωB97M-V": 2.78, "PBE0-D3(BJ)": 2.79, "r²SCAN-D4": 2.7, "B2GP-PLYP-D3(BJ)": 2.81, "CCSD(T)": 2.79}], "agreement": {"margin": 0.05, "all methods": {"on_each_member's_sign": {"agree": 4, "disagree": 0}, "on_each_pair's_order": {"agree": 4, "disagree": 0, "too_close_to_tell": 2}}, "PBE0-D3(BJ) against ωB97M-V": {"on_each_member's_sign": {"agree": 4, "disagree": 0}, "on_each_pair's_order": {"agree": 5, "disagree": 0, "too_close_to_tell": 1}, "mean_difference": -0.01, "mean_absolute_difference_as_percent_of_the_mean_size": 0.5, "mean_absolute_difference_in_changes_between_members_as_percent_of_their_mean_size": 11.8}, "r²SCAN-D4 against ωB97M-V": {"on_each_member's_sign": {"agree": 4, "disagree": 0}, "on_each_pair's_order": {"agree": 4, "disagree": 0, "too_close_to_tell": 2}, "mean_difference": -0.122, "mean_absolute_difference_as_percent_of_the_mean_size": 4.1, "mean_absolute_difference_in_changes_between_members_as_percent_of_their_mean_size": 24.5}, "B2GP-PLYP-D3(BJ) against ωB97M-V": {"on_each_member's_sign": {"agree": 4, "disagree": 0}, "on_each_pair's_order": {"agree": 4, "disagree": 0, "too_close_to_tell": 2}, "mean_difference": 0.0, "mean_absolute_difference_as_percent_of_the_mean_size": 0.5, "mean_absolute_difference_in_changes_between_members_as_percent_of_their_mean_size": 15.7}, "CCSD(T) against ωB97M-V": {"on_each_member's_sign": {"agree": 4, "disagree": 0}, "on_each_pair's_order": {"agree": 4, "disagree": 0, "too_close_to_tell": 2}, "mean_difference": -0.0375, "mean_absolute_difference_as_percent_of_the_mean_size": 1.4, "mean_absolute_difference_in_changes_between_members_as_percent_of_their_mean_size": 28.4}}}]}